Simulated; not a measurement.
{"material": "amorphous Si₅₁B₃₁Al₁₈ oxide", "family": "silicate glasses and oxynitrides", "design": {"base": "Si", "second": "Al", "second_percent": 18, "third": "B", "third_percent": 31, "fourth": null, "fourth_percent": 0, "nitrogen": 0}, "nominal_atomic_percent": {"Al": 6.53, "B": 11.25, "O": 63.7, "Si": 18.51}, "method": "One cell of this glass, which learned potentials quenched from the melt and DFT then relaxed. One cell's values scatter about the glass's. Springs kept the hot anions from pairing. So fast a quench leaves more disorder than a real glass has, and the composition may really crystallise or unmix. VASP then calculated the cells in r²SCAN+rVV10 at one k-point, without spin. A learned potential proposes how the ions follow a strain or a field, and directions in which it slides are pinned. That can leave one cell's modulus a fifth too high. The moduli are Voigt's averages, an upper bound. Neighbours are counted within 1.32 times the cation's usual distance to its three nearest anions, and their means are over the cations. The mean bond length averages each kind of bond's median. The formation energy is from the elements' crystals and molecules, with no correction. The electrons' responses are plain r²SCAN's. The spectrum is of independent electrons on a finer mesh, with the empty bands raised by HSE06's shift. Tauc's line is fitted where α is 30,000 to 200,000 per cm, and no gap is given where it ends well below the cells' lowest transitions. The index is at 633 nm, from ε∞ in a finite field, with that spectrum's dispersion.", "check_against_measurements": {"summary": "Against measurements on dense films and bulk glasses of oxides and oxynitrides, this method's mean error, and its root-mean-square error in a change, were: density 1% low and 5% (45 cases); Young's modulus 18% low and 21% (29 cases); index 1% high and 3% (34 cases); dielectric constant κ 3% low and 37% (76 cases); Tauc gap 13% low and 23% (31 cases, and 1 with no value). Over amorphous materials of all sorts, they were 1% high and 2% for 50 bond lengths, and 1% high and 13% for 53 coordination numbers. No formation energy or thermal conductivity was compared.", "properties": {"density": {"bar": "met", "least_change_taken_as_resolved": "12%"}, "Young's modulus": {"bar": "missed, with an error in a change of 21% (23% among films), against a bar of 11% and 64% for predicting no change", "least_change_taken_as_resolved": "26%"}, "refractive index": {"bar": "missed, with an error in a change of 4.1% among films, against a bar of 3.5% and 19% for predicting no change", "least_change_taken_as_resolved": "7%"}, "dielectric constant κ": {"bar": "missed, with an error in a change of 37% (45% among films), against a bar of 15% and 90% for predicting no change", "least_change_taken_as_resolved": "45%"}, "Tauc gap": {"bar": "missed, with an error in a change of 23%, against a bar of 9% and 39% for predicting no change", "least_change_taken_as_resolved": "26%"}, "mean bond length": {"bar": "missed, with an error in a change of 2.7% among films, against a bar of 2% and 22% for predicting no change", "least_change_taken_as_resolved": "4%"}, "mean coordination number": {"bar": "missed, with an error in a change of 13% (15% among films), against a bar of 10% and 69% for predicting no change", "least_change_taken_as_resolved": "17%"}}}, "atoms_in_the_cell": {"Al": 7, "B": 11, "O": 63, "Si": 18}, "density_g_per_cm3": 2.285, "mean_coordination": 3.722, "mean_bond_length_angstrom": 1.583, "formation_energy_ev_per_atom": -2.864, "failures": ["It gave no elastic constants. They came out unstable, which this method's noise can cause."], "structure_from_the_learned_potential": {"cubic_cell_side_angstrom": 11.015, "positions_angstrom": {"Al": [[6.769, 4.948, 10.837], [2.548, 0.933, 5.094], [7.83, 7.854, 0.175], [1.211, 4.476, 7.34], [8.695, 7.405, 6.755], [8.075, 6.433, 2.417], [1.852, 6.4, 5.567]], "B": [[5.32, 10.411, 1.281], [5.132, 0.103, 6.307], [10.659, 7.565, 10.875], [7.23, 9.717, 7.009], [10.337, 0.379, 10.434], [7.28, 2.514, 9.839], [10.783, 4.415, 5.01], [2.006, 8.902, 7.021], [10.092, 6.532, 4.255], [8.961, 2.423, 8.13], [0.915, 8.423, 1.845]], "O": [[2.177, 0.022, 3.671], [2.614, 10.144, 7.027], [9.439, 0.473, 0.448], [8.602, 6.088, 7.893], [3.99, 7.491, 10.303], [0.745, 6.212, 7.27], [7.006, 5.262, 6.08], [9.47, 8.19, 10.878], [4.452, 0.707, 7.331], [0.072, 1.058, 2.477], [6.079, 2.304, 9.155], [3.29, 2.492, 5.126], [4.94, 3.456, 6.974], [7.336, 8.45, 6.608], [9.856, 3.92, 4.151], [0.534, 7.544, 0.888], [3.974, 4.021, 9.267], [8.734, 2.023, 2.643], [7.355, 3.337, 10.894], [7.009, 5.572, 3.426], [2.698, 4.819, 6.331], [0.06, 6.853, 9.755], [9.962, 8.298, 7.806], [6.458, 4.802, 8.741], [2.804, 0.492, 9.431], [10.356, 10.543, 6.689], [0.424, 1.174, 10.405], [2.965, 6.295, 4.255], [8.899, 10.444, 2.764], [2.3, 0.439, 1.065], [6.515, 9.747, 3.836], [1.067, 1.255, 5.925], [4.638, 9.883, 0.249], [6.509, 8.292, 10.184], [3.836, 6.929, 1.821], [10.21, 10.45, 9.443], [6.336, 10.585, 6.437], [1.466, 8.548, 8.251], [6.701, 10.412, 1.282], [9.451, 1.514, 5.15], [4.517, 9.515, 8.749], [10.089, 1.838, 7.679], [8.37, 3.457, 7.436], [8.428, 1.974, 9.3], [0.152, 3.819, 6.133], [0.257, 5.731, 4.683], [9.459, 7.164, 5.245], [7.831, 6.097, 0.628], [2.6, 5.354, 10.996], [7.36, 3.174, 4.531], [2.49, 2.692, 10.917], [4.436, 11.002, 5.079], [4.129, 8.629, 3.804], [1.977, 8.115, 5.953], [5.209, 5.356, 0.29], [1.394, 4.005, 8.95], [4.97, 4.447, 4.658], [7.655, 8.172, 1.998], [9.709, 6.481, 2.982], [4.663, 10.831, 2.408], [1.707, 8.04, 2.871], [8.087, 10.233, 7.961], [0.562, 9.732, 1.782]], "Si": [[5.281, 3.564, 8.524], [3.548, 10.718, 8.254], [3.176, 7.444, 3.195], [10.555, 1.113, 6.286], [2.01, 1.178, 10.686], [6.578, 4.613, 4.625], [8.842, 2.634, 4.147], [7.635, 4.892, 7.517], [1.345, 0.05, 2.32], [9.556, 0.755, 2.048], [9.676, 9.969, 8.026], [0.329, 7.402, 8.295], [7.49, 9.723, 2.542], [3.926, 3.81, 5.72], [4.899, 10.02, 3.79], [2.556, 4.043, 10.05], [3.9, 6.262, 0.36], [4.969, 8.762, 10.121]]}}, "structure_relaxed_by_dft": {"cubic_cell_side_angstrom": 10.979, "positions_angstrom": {"Al": [[6.741, 4.906, 10.819], [2.557, 0.908, 5.093], [7.804, 7.821, 0.148], [1.202, 4.44, 7.311], [8.659, 7.384, 6.731], [8.058, 6.42, 2.392], [1.841, 6.371, 5.545]], "B": [[5.298, 10.388, 1.269], [5.126, 0.132, 6.286], [10.637, 7.52, 10.835], [7.215, 9.708, 6.985], [10.306, 0.383, 10.399], [7.243, 2.475, 9.829], [10.739, 4.403, 4.972], [1.994, 8.879, 6.975], [10.073, 6.524, 4.228], [8.94, 2.41, 8.12], [0.901, 8.379, 1.86]], "O": [[2.17, 0.002, 3.675], [2.591, 10.131, 6.982], [9.401, 0.465, 0.447], [8.566, 6.094, 7.901], [3.975, 7.46, 10.242], [0.75, 6.18, 7.23], [6.992, 5.255, 6.076], [9.446, 8.142, 10.827], [4.429, 0.732, 7.305], [0.071, 1.059, 2.479], [6.043, 2.275, 9.13], [3.291, 2.47, 5.103], [4.945, 3.441, 6.941], [7.306, 8.437, 6.579], [9.798, 3.921, 4.118], [0.546, 7.504, 0.888], [3.943, 4.01, 9.219], [8.682, 2.017, 2.625], [7.299, 3.289, 10.895], [7.015, 5.555, 3.42], [2.689, 4.788, 6.314], [0.082, 6.811, 9.714], [9.943, 8.268, 7.772], [6.438, 4.776, 8.742], [2.782, 0.498, 9.394], [10.324, 10.499, 6.649], [0.414, 1.2, 10.377], [2.976, 6.256, 4.25], [8.878, 10.4, 2.769], [2.286, 0.417, 1.061], [6.49, 9.714, 3.822], [1.081, 1.26, 5.918], [4.62, 9.849, 0.237], [6.491, 8.271, 10.123], [3.812, 6.948, 1.804], [10.212, 10.405, 9.414], [6.339, 10.6, 6.42], [1.48, 8.513, 8.219], [6.683, 10.403, 1.277], [9.419, 1.508, 5.128], [4.497, 9.49, 8.694], [10.067, 1.824, 7.66], [8.364, 3.462, 7.439], [8.397, 1.951, 9.281], [0.137, 3.807, 6.099], [0.27, 5.712, 4.645], [9.44, 7.127, 5.238], [7.812, 6.068, 0.612], [2.58, 5.341, 10.965], [7.32, 3.154, 4.54], [2.496, 2.685, 10.9], [4.422, 10.978, 5.063], [4.11, 8.601, 3.809], [1.947, 8.093, 5.905], [5.187, 5.337, 0.308], [1.366, 3.977, 8.926], [4.955, 4.448, 4.637], [7.617, 8.144, 1.969], [9.69, 6.498, 2.953], [4.634, 10.803, 2.397], [1.679, 7.997, 2.9], [8.072, 10.202, 7.951], [0.547, 9.689, 1.792]], "Si": [[5.258, 3.541, 8.497], [3.526, 10.697, 8.215], [3.16, 7.419, 3.199], [10.529, 1.109, 6.262], [1.999, 1.178, 10.658], [6.562, 4.606, 4.62], [8.797, 2.625, 4.129], [7.616, 4.884, 7.517], [1.337, 0.041, 2.324], [9.52, 0.751, 2.043], [9.66, 9.935, 8.001], [0.337, 7.37, 8.257], [7.465, 9.69, 2.529], [3.918, 3.794, 5.695], [4.875, 9.994, 3.777], [2.535, 4.029, 10.022], [3.881, 6.25, 0.358], [4.949, 8.737, 10.065]]}}, "run_times": ["melt and quench on the learned potential PET-MAD-S 1.6, 6 runs (99 to 102 atoms): 4,440 to 6,508 s each on 4 vCPUs (AMD EPYC).", "r²SCAN+rVV10 relaxation in VASP, 6 runs (99 to 102 atoms): 203 to 612 s each on 16 vCPUs (Intel Xeon).", "r²SCAN response to a field in VASP, 4 runs (99 to 102 atoms): 686 to 1,611 s each on 16 vCPUs (AMD EPYC, Intel Xeon).", "r²SCAN response to a field in VASP (again, by damped steps, as the Born charges had missed their sum rule), 3 runs (99 to 102 atoms): 1,085 to 1,259 s each on 16 vCPUs (AMD EPYC, Intel Xeon).", "r²SCAN+rVV10 force constants in VASP, 4 runs (99 to 102 atoms): 457 to 504 s each on 16 vCPUs (AMD EPYC, Intel Xeon).", "r²SCAN+rVV10 elastic constants in VASP, 5 runs (99 to 102 atoms): 622 to 1,290 s each on 16 vCPUs (AMD EPYC, Intel Xeon).", "HSE06 levels in VASP, 4 runs (99 to 102 atoms): 102 to 225 s each on 16 vCPUs (AMD EPYC, Intel Xeon).", "r²SCAN optical spectrum in VASP, 4 runs (99 to 102 atoms): 324 to 579 s each on 16 vCPUs (AMD EPYC, Intel Xeon).", "r²SCAN+rVV10 elastic constants in VASP, with no result: 1,101 s on 16 vCPUs (AMD EPYC)."]}